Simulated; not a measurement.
{"formula": "FeH", "space_group": "P6_3/mmc", "property": "plasma frequency and Fermi velocity", "method": {"name": "r²SCAN", "program": "The DFT code and BoltzTraP2 26.3.1", "known_error": "In our tests on 28 metals, its plasma frequencies missed the measured ones by 13% in the median and were mostly too high, most of all in the magnets Fe and FeSn, at 1.7 and 2.6 times the measured."}, "notes": ["BoltzTraP2 interpolated the bands from 720 irreducible k-points. The sums over the Fermi surface are at 300 K, without spin–orbit coupling. The plasma frequency is Drude's, unscreened. All electrons are taken to have one mean free path λ, which isn't calculated. Correlations that make electrons heavier are left out.", "These are the figures of the magnetic order that is given, and can change much with that order.", "The remaining notes are on the crystal's structure and ground state.", "r²SCAN can give a metal moments that are too large, or that the real one lacks, and can choose the wrong order.", "r²SCAN puts the magnetic metals Cr, Fe and Co too low in energy beside many of their compounds, so this crystal's energy above the hull may be too high."], "caution": "The crystal's structure or ground state is in some doubt; see the notes after the results.", "structure": {"cell": {"a": 2.632, "c": 9.127}, "sites": [["Fe", "2a", 0, 0, 0], ["Fe", "2c", "1/3", "2/3", 0.25], ["H", "4f", "1/3", "2/3", 0.6221]], "relaxed_in": "r²SCAN", "starting_structure": "a calculated one from the Open Quantum Materials Database"}, "values": {"plasma_frequency_eV": 5.26, "rms_fermi_velocity_1e5_m_per_s": 3.87, "resistivity_times_mean_free_path_1e-16_ohm_m2": 8.78, "lowest_plasma_frequency_eV": 4.69, "highest_plasma_frequency_eV": 6.25, "resistivity_times_mean_free_path_along_best_axis_1e-16_ohm_m2": 7.54, "resistivity_times_mean_free_path_along_worst_axis_1e-16_ohm_m2": 9.56, "spin_polarisation_of_current_percent": 42}, "ground_state": {"method": "r²SCAN", "program": "dft", "energy_above_hull_meV_per_atom": 71, "magnetic_order": "ferromagnetic"}, "notes_on_the_results": {"notes": ["The plasma frequency is 4.69 eV in the ab plane and 6.25 along c, with a root mean square of 5.26.", "The resistivity times λ is 9.56 × 10⁻¹⁶ Ω m² in the ab plane and 7.54 along c, with a harmonic mean of 8.78.", "The mean plasma frequency is 4.44 eV for the majority spin and 2.82 eV for the minority spin, which add in squares. In these sums the two spins have 0.08 and 0.40 states per eV and atom, with root-mean-square velocities of 8.11 and 2.27 × 10⁵ m/s. With one relaxation time, the current's spin polarisation is 42%, in favour of the majority spin.", "The remaining notes are on the crystal's structure and ground state.", "Another structure of this formula, one from the Materials Project in space group Fm-3m, lies 11 meV per atom below the crystal."]}, "run_times": {"this_property": ["r²SCAN single point with band energies, 5 runs (8 atoms, 2,166 k-points, spin-polarised): from 7 s (bands at 111 k-points) to 13 s (bands at 720 k-points) on 16 vCPUs (AMD EPYC), summing to 48 s.", "BoltzTraP2, band interpolation and Boltzmann transport, 3 runs (8 atoms, 13 bands): from 26 s (111 irreducible k-points) to 33 s (720 irreducible k-points) on 4 vCPUs (AMD EPYC), summing to 86 s.", "Together these used 19 vCPU-minutes."]}}